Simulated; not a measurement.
{"subject": "Segregation of N as an interstitial to the (103)[010] symmetric tilt boundary of WSi2 (C11b)", "series": ["Guests as interstitials at the (103)[010] symmetric tilt boundary of WSi2 (C11b), in which the guest changes", "N as an interstitial at the grain boundaries of WSi2 (C11b), in which the boundary changes"], "method": "Plane-wave PAW r²SCAN, at a cutoff of 510 eV, with no spin–orbit coupling, zero-point energy or entropy. The periodic cell has 210 sites and one guest for every 1.00 nm² of the boundary, 10.1 Å from its images. Its size is fixed, and its second boundary, whose atoms are held, is 14.2 Å away. The learned potential PET-MAD proposed forms at the boundary from 66 starts. r²SCAN relaxed 6 of those forms, mostly the likeliest to be lowest. The perfect crystal, in a cell of 81 sites, was searched likewise. Throughout, the perfect crystal included, the guest is an added atom. It may prefer another sort of site, which isn't compared here. A guest beside a vacancy wasn't tried, and a large one may lie lower there. Relaxations ran to 0.015 eV/Å, looser than the program's default, on 4 k-points with a Gaussian smearing of 0.25 eV. Each energy is a single point on 19 k-points, at a smearing of 0.15 eV, with a search for lower electronic states, extrapolated to no smearing. In those the program solves a few k-points and interpolates to the rest, which isn't its default, and the search's trials take a coarser mesh. The other cells' meshes are about as dense. The other methods are such single points on r²SCAN's lowest structures, scaled to their own volume of WSi2: PBEsol (480 eV, lengths × 0.9988) and RPBE (480 eV, lengths × 1.011). Neighbours are an element's atoms up to 1.25 times as far as its nearest. A segregation energy is a form's energy less that of the guest's lowest form in the perfect crystal, so a negative one means that the boundary binds it. The perfect crystal's lowest form was also relaxed in r²SCAN in a cell of 432 sites. That changes its lowest energy by -0.07 eV in r²SCAN, -0.06 eV in PBEsol and -0.06 eV in RPBE, and the segregation energies count from there. Whether the guest would dissolve or precipitate isn't tested.", "known_errors": "In our tests on 6 cases in conducting compounds, twice the area moved the lowest segregation energy by 0.03 eV on average (3% of the mean size, and at most 0.05 eV), and the change in the work of separation by 0.02 eV on average (2% of the mean size, and at most 0.03 eV). Harder searches on other potentials found a form over 0.05 eV lower, in the bulk or at the boundary, in 1 of 20 random cases, and on the faces in 1 of 20. The wider cells were of NiAl, RuAl and TiN, the searches were in those, ZrN and TaN, and neither had a silicide or an antisite. An added guest in a conducting compound has many forms. In MoSi2 and WSi2 a defect's energy can converge slowly with the cell's size. So a weak binding's sign may differ at a lower coverage. ", "lab_check": "Too few measurements could be compared to pass or fail our segregation energies in conducting compounds. Against the only one, a loosely measured free energy in NiAl, r²SCAN bound the guest too strongly, by 438% of the measured size.", "clean_boundary": {"method": "r²SCAN", "crystal": "C11b", "disorientation_deg": 78.16, "energy_J_m2": 0.89, "excess_volume_A": 0.03, "work_of_separation_J_m2": 4.23, "roomiest_hole_radius_A": 1.75, "roomiest_hole_radius_in_the_bulk_A": 1.74, "repeat_in_coincidence_cells": 1, "found_by": "A search of 1,704 trials on interatomic potentials, ranked by the learned PET-MAD, varied the grains' slide, the boundary's number of atoms and its repeat, at the crystal's composition. r²SCAN relaxed the lowest candidates, and this is the lowest of those that ended soundly, or the simplest that ties with it."}, "in_the_perfect_crystal": [{"form": "interstitial", "r²SCAN": {"nearest_site_of_the_clean_cell_A": 1.66, "guest_to_neighbours_A": {"Si": [1.76, 1.76], "W": [2.04, 2.04]}, "guest_Voronoi_volume_A3": 8.5, "largest_move_of_the_host_A": 0.22, "guest_Bader_charge_e": -2.21}}, {"form": "interstitial", "r²SCAN": {"nearest_site_of_the_clean_cell_A": 1.42, "guest_to_neighbours_A": {"Si": [1.72, 1.72], "W": [1.98, 2.38, 2.38]}, "guest_Voronoi_volume_A3": 9.6, "largest_move_of_the_host_A": 0.38, "guest_Bader_charge_e": -2.15, "above_the_lowest_eV": 0.58}}], "at_the_boundary": [{"form": "interstitial, 1.1 Å from the plane", "such_places_per_nm2": 10.05, "r²SCAN": {"nearest_site_of_the_clean_cell_A": 1.56, "guest_to_neighbours_A": {"Si": [1.74, 1.79], "W": [2.12, 2.12]}, "guest_Voronoi_volume_A3": 8.7, "largest_move_of_the_host_A": 0.22, "guest_Bader_charge_e": -2.21, "segregation_energy_eV": -1.44}}, {"form": "interstitial, on the plane", "such_places_per_nm2": 5.02, "r²SCAN": {"nearest_site_of_the_clean_cell_A": 1.22, "guest_to_neighbours_A": {"Si": [1.68, 1.88, 1.88], "W": [2.2, 2.25]}, "guest_Voronoi_volume_A3": 9.1, "largest_move_of_the_host_A": 0.55, "guest_Bader_charge_e": -2.32, "segregation_energy_eV": -1.3}}, {"form": "interstitial, on the plane", "such_places_per_nm2": 5.02, "r²SCAN": {"nearest_site_of_the_clean_cell_A": 1.6, "guest_to_neighbours_A": {"Si": [1.81, 1.81], "W": [2.12, 2.21, 2.21]}, "guest_Voronoi_volume_A3": 8.9, "largest_move_of_the_host_A": 0.27, "guest_Bader_charge_e": -2.18, "segregation_energy_eV": -1.12}}, {"form": "interstitial, 0.6 Å from the plane", "such_places_per_nm2": 10.05, "r²SCAN": {"nearest_site_of_the_clean_cell_A": 1.47, "guest_to_neighbours_A": {"Si": [1.72, 1.79, 1.79], "W": [2.02]}, "guest_Voronoi_volume_A3": 8.6, "largest_move_of_the_host_A": 0.33, "guest_Bader_charge_e": -2.38, "segregation_energy_eV": -1.01}}, {"form": "interstitial, 2.6 Å from the plane", "such_places_per_nm2": 10.05, "r²SCAN": {"nearest_site_of_the_clean_cell_A": 1.69, "guest_to_neighbours_A": {"Si": [1.76, 1.78], "W": [2.04, 2.04]}, "guest_Voronoi_volume_A3": 8.7, "largest_move_of_the_host_A": 0.27, "guest_Bader_charge_e": -2.17, "segregation_energy_eV": -0.95}}, {"form": "interstitial, 3.5 Å from the plane", "such_places_per_nm2": 10.05, "r²SCAN": {"nearest_site_of_the_clean_cell_A": 1.57, "guest_to_neighbours_A": {"Si": [1.78, 1.78], "W": [2.03, 2.13]}, "guest_Voronoi_volume_A3": 8.9, "largest_move_of_the_host_A": 0.48, "guest_Bader_charge_e": -2.17, "segregation_energy_eV": -0.75}}], "lowest_form": {"segregation_energy_eV": {"r²SCAN": -1.44, "PBEsol": -1.35, "RPBE": -1.27}, "agreement": "The methods agree on the sign. In r²SCAN, PBEsol and RPBE the boundary binds the guest. They span 0.17 eV, or 12% of the largest."}, "cohesion": {"method": "The cell is parted at the weakest cut that was found for the clean boundary (others may be as weak) by 13 Å of vacuum, with a dipole correction, and relaxed. The change in the work of separation is the guest's energy on the faces less that in its lowest form at the boundary (Rice and Wang's measure), so a positive one strengthens it and a negative one embrittles it. This is ideal brittle parting, with no plasticity, and it matters only as far as the guest gathers there. r²SCAN relaxed 3 of the potential's forms on the faces.", "lab_check": "Too few measurements could be compared to pass or fail our changes to cohesion in conducting compounds. r²SCAN had the right sign for 0 of 2 guests that mechanical tests find to strengthen NiAl's boundaries, or for 2 of 2 with the guest left where the cut finds it. No other compound was checked.", "with_the_guest_in_its_lowest_form_on_or_just_under_either_face": {"form": "added, 0.8 Å beyond the outermost plane of a face that ends in Si and W", "r²SCAN": {"guest_to_neighbours_A": {"Si": [1.73], "W": [2.02, 2.02]}, "largest_move_of_the_host_A": 0.74, "guest_Bader_charge_e": -1.74, "change_in_work_function_eV": 0.02, "segregation_energy_eV": -4.49}, "change_in_work_of_separation_eV_per_guest": {"r²SCAN": -3.05, "PBEsol": -2.68, "RPBE": -2.83}, "at_this_coverage": {"r²SCAN": {"J_m2": -0.49, "percent_of_the_clean_work": -11.6}}, "agreement": "The methods agree on the sign. In r²SCAN, PBEsol and RPBE it lowers the work of separation of the boundary. They span 0.37 eV, or 12% of the largest."}, "with_the_guest_left_where_that_cut_finds_it": {"form": "added, 0.9 Å beyond the outermost plane of a face that ends in Si and W", "r²SCAN": {"guest_to_neighbours_A": {"Si": [1.73], "W": [2.04, 2.04]}, "largest_move_of_the_host_A": 0.41, "guest_Bader_charge_e": -1.73, "change_in_work_function_eV": 0.01, "segregation_energy_eV": -4.45}, "change_in_work_of_separation_eV_per_guest": {"r²SCAN": -3.01, "PBEsol": -2.71, "RPBE": -2.83}, "at_this_coverage": {"r²SCAN": {"J_m2": -0.48, "percent_of_the_clean_work": -11.5}}, "agreement": "The methods agree on the sign. In r²SCAN, PBEsol and RPBE it lowers the work of this parting, which isn't the easiest. They span 0.30 eV, or 10% of the largest."}}, "structure": {"about": "The lowest form at the boundary, relaxed in r²SCAN, in Å, from the guest outwards. The boundary is normal to z.", "cell": [[8.029, -6.199, 0.0], [8.029, 6.199, 0.0], [0.0, 0.0, 28.349]], "atoms": "N 0.00 0.00 0.00; Si -0.01 -1.10 1.35; Si 0.00 1.56 -0.88; W 1.74 -0.69 -1.00; W -1.74 -0.68 -1.00; Si 1.68 1.13 1.22; Si -1.70 1.13 1.22; Si 0.00 -2.70 -0.93; Si 0.00 -0.24 -2.94; W -0.01 3.13 1.13; Si -0.01 1.47 3.18; Si 3.18 -1.03 1.11; Si -3.19 -1.03 1.11; Si 3.20 1.44 -0.89; Si -3.21 1.44 -0.89; W 1.59 -0.57 3.22; W 1.59 -3.07 1.13; W -1.61 -0.57 3.21; W -1.60 -3.07 1.13; W 1.59 1.85 -2.90; W -1.59 1.85 -2.90; Si 1.63 3.55 -0.89; Si -1.63 3.55 -0.89; Si 1.63 -2.28 -2.97; Si -1.64 -2.28 -2.97; Si -0.01 -2.69 3.21; Si 3.23 -2.69 -0.92; Si -3.23 -2.69 -0.92; Si 3.23 -0.20 -2.97; Si -3.24 -0.20 -2.97; W 3.23 3.15 1.14; W -3.24 3.15 1.14; Si 3.23 1.49 3.19; Si -3.25 1.49 3.19; Si 0.00 3.92 -2.94; W 4.82 -0.60 -0.93; W -4.83 -0.60 -0.94; Si 1.60 3.57 3.17; Si -1.62 3.57 3.17; Si 4.81 1.06 1.12; Si -4.82 1.06 1.12; Si 1.61 -4.76 -0.91; Si -1.61 -4.75 -0.91; Si 3.19 -2.63 3.16; Si -0.01 -0.16 5.20; Si -3.21 -2.63 3.16; Si 1.60 0.21 -4.97; Si -1.61 0.21 -4.97; W 0.00 -4.33 -2.94; Si -0.01 -5.13 1.12; W 0.00 -1.85 -4.97; Si 0.00 2.29 -4.94; W 0.00 5.60 -0.94; W 1.60 1.90 5.20; W -1.62 1.90 5.20; W 4.79 -0.58 3.18; W -4.82 -0.58 3.18; Si 1.60 -2.24 5.22; Si -1.62 -2.24 5.22; Si 1.60 -4.74 3.16; Si -1.62 -4.74 3.16; W 4.80 1.85 -2.95; W -4.81 1.85 -2.95; Si 4.83 -2.28 -2.95; Si -4.83 -2.28 -2.95; Si 3.21 -0.15 5.20; Si -3.23 -0.15 5.20; W 3.22 -1.84 -4.98; W -3.23 -1.84 -4.98; Si 3.21 2.29 -4.95; Si -3.21 2.29 -4.95; W -0.01 5.61 3.18; Si 1.61 -3.91 -4.95; Si -1.61 -3.91 -4.95; Si -0.01 3.96 5.20; Si 6.41 -1.04 1.12; Si -6.42 -1.04 1.12; W -0.01 -4.30 5.20; W 1.60 4.35 -4.96; W -1.60 4.35 -4.96; Si 4.82 0.21 -4.98; Si -4.82 0.21 -4.98; W 0.00 0.65 -6.98; Si 6.42 -0.19 -2.94; Si -6.43 -0.19 -2.94; Si 1.61 -1.41 -6.98; Si -1.61 -1.41 -6.98; W 4.81 1.90 5.20; W -4.84 1.90 5.20; Si 1.59 0.25 7.23; Si -1.62 0.25 7.23; Si 4.80 -2.24 5.20; Si -4.82 -2.24 5.20; W -0.01 -1.81 7.22; Si -0.01 2.33 7.20; Si 1.60 2.71 -6.99; Si -1.60 2.71 -6.99; W 3.21 0.65 -6.98; W -3.21 0.65 -6.98; Si 0.00 -5.98 -4.97; Si 0.00 -3.49 -6.99; W 3.20 -1.81 7.22; W -3.22 -1.81 7.22; Si 3.20 2.33 7.20; Si -3.23 2.33 7.21; Si 6.41 -0.16 5.19; Si -6.43 -0.16 5.19; Si 1.59 -3.87 7.21; Si -1.62 -3.87 7.21; Si 3.21 -3.49 -7.00; Si -3.22 -3.49 -7.00; Si 0.00 4.79 -6.97; W 1.59 4.39 7.22; Si 4.82 -1.41 -6.98; W -1.62 4.39 7.22; Si -4.82 -1.41 -6.98; Si 4.81 0.25 7.23; Si -4.83 0.25 7.23; Si 0.00 -1.00 -9.01; Si -1.61 1.09 -8.99; Si 1.61 1.09 -8.99; W -0.01 0.68 9.23; Si -0.01 -5.95 7.22; Si 1.59 -1.38 9.23; Si -1.62 -1.38 9.23; W 6.42 0.65 -6.99; W -6.43 0.65 -6.99; W 0.00 3.15 -9.00; Si 3.21 -1.00 -9.01; Si -3.21 -1.00 -9.01; W 1.61 -3.05 -9.01; W -1.61 -3.05 -9.01; Si 1.59 2.74 9.24; Si -1.62 2.74 9.24; W 3.20 0.68 9.23; W -3.23 0.68 9.23; Si -0.01 -3.46 9.25; W 3.21 3.15 -9.00; W -3.21 3.15 -9.00; Si -4.82 1.09 -8.99; Si 4.82 1.09 -8.99; Si 0.00 -5.11 -8.99; Si 3.20 -3.46 9.25; Si -3.22 -3.46 9.25; Si -0.01 4.82 9.23; Si 4.81 -1.38 9.23; Si -4.83 -1.38 9.23; Si 6.42 -1.00 -9.01; Si -6.42 -1.00 -9.01; Si 0.00 1.50 -11.02; W -1.60 -0.56 -11.01; W 1.61 -0.56 -11.01; W 6.41 0.68 9.23; W -6.44 0.68 9.23; Si -0.01 -0.97 11.26; Si 0.00 -2.62 -11.03; Si 1.59 1.11 11.24; Si -1.62 1.11 11.24; Si 3.21 1.50 -11.02; Si -3.21 1.50 -11.02; W -0.01 3.17 11.25; Si -1.61 3.58 -11.03; Si 1.61 3.58 -11.03; Si 3.20 -0.98 11.26; Si -3.23 -0.98 11.26; W 1.59 -3.03 11.26; W -1.62 -3.03 11.26; Si 3.21 -2.62 -11.03; Si -3.21 -2.62 -11.03; W -4.81 -0.56 -11.01; W 4.82 -0.56 -11.01; Si 1.61 -4.70 -11.02; Si -1.61 -4.70 -11.02; W 3.20 3.17 11.25; W -3.23 3.17 11.25; Si 4.80 1.11 11.24; Si -4.83 1.11 11.24; Si -0.01 -5.09 11.25; W 0.01 5.63 -11.01; Si 6.41 -0.98 11.26; Si -6.44 -0.98 11.26; Si -0.01 -0.09 -13.05; W 1.60 1.93 -13.05; W -1.61 1.93 -13.05; Si 1.60 -2.23 -13.05; Si -1.61 -2.23 -13.05; Si -0.01 1.51 13.27; W 1.58 -0.55 13.26; W -1.63 -0.55 13.26; Si 3.20 -0.09 -13.05; Si -3.22 -0.09 -13.05; Si -0.01 -2.61 13.28; Si -0.01 3.97 -13.05; W -0.01 -4.27 -13.05; Si 3.20 1.51 13.28; Si -3.23 1.51 13.28; Si 1.59 3.59 13.28; Si -1.62 3.59 13.28; Si 3.20 -2.61 13.28; Si -3.23 -2.61 13.28; W 4.81 1.93 -13.05; W -4.82 1.93 -13.05; Si 4.81 -2.23 -13.05; Si -4.82 -2.23 -13.05; W 4.80 -0.55 13.26; W -4.84 -0.55 13.26; Si 1.59 -4.69 13.28; Si -1.62 -4.69 13.28; W -0.02 5.65 13.26; Si 6.42 -0.09 -13.05; Si -6.43 -0.09 -13.05"}, "run_times": ["relaxations with the learned potential PET-MAD, which propose the guest's sites, 3 runs (81 to 210 atoms): 175 to 551 s each on 16 vCPUs (AMD EPYC).", "r²SCAN relaxation, 7 runs (81 to 82 atoms): 79 to 278 s each on 8 vCPUs (AMD EPYC, Intel Xeon).", "r²SCAN single point, with a search for lower electronic states, in the DFT code, 5 runs (81 to 82 atoms): 287 to 564 s each on 8 vCPUs (AMD EPYC, Intel Xeon).", "PBEsol stresses of the perfect crystal, for its lattice, in the DFT code (3 atoms): 22 s on 16 vCPUs (AMD EPYC).", "PBEsol single point, with a search for lower electronic states, in the DFT code, 4 runs (81 to 82 atoms): 125 to 263 s each on 8 vCPUs (AMD EPYC, Intel Xeon).", "RPBE stresses of the perfect crystal, for its lattice, in the DFT code (3 atoms): 25 s on 16 vCPUs (AMD EPYC).", "RPBE single point, with a search for lower electronic states, in the DFT code, 4 runs (81 to 82 atoms): 126 to 252 s each on 8 vCPUs (AMD EPYC).", "r²SCAN relaxation, 9 runs (210 to 211 atoms): 269 to 437 s each on 16 vCPUs (AMD EPYC, Intel Xeon).", "r²SCAN single point, with a search for lower electronic states, in the DFT code, in which at least one calculation stopped for want of memory (210 atoms): 1,016 s on 16 vCPUs (AMD EPYC).", "r²SCAN single point, with a search for lower electronic states, in the DFT code, 10 runs (210 to 211 atoms): 37 to 77 s each on one H200.", "r²SCAN relaxation, 6 runs (210 to 211 atoms): 11 to 28 s each on one H200.", "PBEsol single point, with a search for lower electronic states, in the DFT code, 5 runs (210 to 211 atoms): 26 to 40 s each on one H200.", "RPBE single point, with a search for lower electronic states, in the DFT code, 5 runs (210 to 211 atoms): 25 to 50 s each on one H200.", "r²SCAN relaxation (433 atoms): 19 s on one H100.", "r²SCAN single point, with a search for lower electronic states, in the DFT code, 2 runs (432 to 433 atoms): 78 to 108 s each on one H100.", "PBEsol single point, with a search for lower electronic states, in the DFT code, 2 runs (432 to 433 atoms): 27 to 39 s each on one H100.", "RPBE single point, with a search for lower electronic states, in the DFT code, 2 runs (432 to 433 atoms): 27 to 43 s each on one H100."]}